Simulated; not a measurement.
{"formula": "CsNaSn2Br6", "space_group": "R3", "property": "spin–orbit splittings at the band edges", "method": {"name": "r²SCAN with spin–orbit coupling", "program": "dft", "known_error": "In our tests on 11 semiconductors with no atom heavier than tellurium, r²SCAN's split-off energies were typically 5% under the measured ones (in Carrier and Wei, arXiv:cond-mat/0403409), while its gaps are usually too narrow, and its spin splittings have had only one test against measurement (Sakano et al., arXiv:1205.3005)."}, "notes": ["The bands, and so the gap, were made self-consistent with spin–orbit coupling, with no atom moved.", "Coordinates of k are in the reciprocal axes of the conventional cell.", "The remaining notes are on the crystal's structure and ground state.", "The gap of a halide in r²SCAN+rVV10 is typically 25 to 35% too narrow, by our tests.", "With spin–orbit coupling a gap in r²SCAN+rVV10 is usually too narrow, so it needn't be nearer the real one than the gap without."], "values": {"r²SCAN_gap_without_the_coupling_eV": 1.99, "r²SCAN_gap_with_the_coupling_eV": 1.76, "valence_top_at": "near k = (0.01, 0, 0.01)", "conduction_bottom_at": "near k = (0, 0, 0.44)", "valence_spin_splitting_meV": 5, "valence_spin_splitting_coefficient_α_eV_Å": 0.25, "conduction_spin_splitting_meV": 360, "conduction_spin_splitting_coefficient_α_eV_Å": 1.7}, "structure": {"cell": {"a": 7.759, "c": 21.002}, "sites": [["Cs", "3a", 0, 0, 0], ["Na", "3a", 0, 0, 0.4688], ["Sn", "3a", 0, 0, 0.2678], ["Sn", "3a", 0, 0, 0.783], ["Br", "9b", -0.0002, 0.5557, 0.0416], ["Br", "9b", 0.0283, 0.3622, 0.8652]], "relaxed_in": "r²SCAN+rVV10", "starting_structure": "a calculated one from the Alexandria database"}, "ground_state": {"method": "r²SCAN+rVV10", "program": "dft", "energy_above_hull_meV_per_atom": 62, "magnetic_order": "none"}, "notes_on_the_results": {"notes": ["Without the coupling, neither edge is a threefold level that lies clear of the other bands, so no split-off energy is given.", "Spins at the valence edge: the band's two branches lie 4.9 meV apart. The edge lies 0.010 Å⁻¹ from Γ, where time reversal makes them meet, and 1.3 meV higher than the band there. Near Γ they part by 2αk, with a linear coefficient α of 0.25 eV Å across [0 0 1] and 0.16 along it. The spins mix Rashba's pattern with a radial one. Their component along any one axis makes up at most 41% of their squared length, with each direction of k weighted by its splitting squared. Rashba's pattern makes up 59% of the spins' squared length, with the same weights.", "Spins at the conduction edge: the band's two branches lie 361 meV apart. The edge lies 0.131 Å⁻¹ from Γ, where time reversal makes them meet, and 111 meV lower than the band there. Near Γ they part by 2αk, with a linear coefficient α of 1.66 eV Å along [0 0 1] and next to nothing across it. The spins keep mostly to one axis, along [0 0 1]. Their component along it makes up 95% of their squared length, with each direction of k weighted by its splitting squared. Rashba's pattern makes up 0% of the spins' squared length, with the same weights."]}, "run_times": {"this_property": ["r²SCAN single point, 2 runs (10 atoms): 7 s (3×3×3 k-mesh) and 17 s (5×5×5 k-mesh) on 4 vCPUs (Intel Xeon).", "r²SCAN single point with band energies, 3 runs (10 atoms, 3×3×3 k-mesh): from 10 s (bands at 9 k-points) to 27 s (bands at 53 k-points) on 4 vCPUs (Intel Xeon), summing to 51 s.", "r²SCAN+SOC single point with band energies (10 atoms, 3×3×3 k-mesh, with a search for the band edges over many further k-points): 24 s on 16 vCPUs (Intel Xeon).", "Together these used 11 vCPU-minutes."]}}